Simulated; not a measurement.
{"formula": "Sr2CoCuSn4", "space_group": "Amm2", "property": "magnetic moments under pressure", "method": {"name": "r²SCAN, from cells of slightly less and more volume with the shape and atoms relaxed, at 0 K", "program": "dft", "known_error": "In our tests of r²SCAN on three strongly magnetic metals, the net moment's fall with pressure was within 12% of the measured one in two of them, but three times too small in YFe₂, and in 29 crystals whose d ln m/d ln V was 1 or more, another meta-GGA found no magnetic order in half, and typically differed by a factor of two in the rest."}, "notes": ["The values leave out spin–orbit coupling.", "The remaining notes are on the crystal's structure and ground state.", "r²SCAN puts the magnetic metals Cr, Fe and Co too low in energy beside many of their compounds, so one that has been made can seem unstable, most of all where that element is among its competing phases.", "r²SCAN can give a metal moments that are too large, or that the real one lacks, and can choose the wrong order."], "structure": {"cell": {"a": 4.537, "b": 4.625, "c": 19.245}, "sites": [["Sr", "2a", 0, 0, 0], ["Sr", "2b", 0.5, 0, 0.2174], ["Co", "2a", 0, 0, 0.7882], ["Cu", "2b", 0.5, 0, 0.4328], ["Sn", "2a", 0, 0, 0.3579], ["Sn", "2a", 0, 0, 0.6545], ["Sn", "2b", 0.5, 0, 0.5661], ["Sn", "2b", 0.5, 0, 0.8574]], "relaxed_in": "r²SCAN", "starting_structure": "a calculated one from the Open Quantum Materials Database"}, "values": {"log_moment_slope_with_log_volume": 0.94, "hydrostatic_bulk_modulus_GPa": 54.0}, "ground_state": {"method": "r²SCAN", "program": "dft", "energy_above_hull_meV_per_atom": 56, "magnetic_order": "antiferromagnetic"}, "notes_on_the_results": {"notes": ["With 2% less and more volume (steps of 0.02 in ln V), and the shape and atoms relaxed, in the same magnetic order, the pressure changes by +1.13 and −1.03 GPa, which is a bulk modulus of 54.0 GPa. Each 1% of volume changes a by 0.27%, b by 0.46% and c by 0.28%.", "The integral of the spin density's size, which is 0.25 μB per atom, changes by −1.92% when squeezed and by +1.82% when stretched, so d ln m/d ln V is 0.94."]}, "run_times": {"this_property": ["r²SCAN relaxation in a fixed cell, 7 runs (16 atoms, 240 k-points, spin-polarised): from 1.9 min (1 step) to 4.4 min (4 steps) on 16 vCPUs (AMD EPYC), summing to 25 min."]}}